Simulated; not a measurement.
{"formula": "YScO3", "space_group": "P6_3cm", "property": "point defect", "of": {"defect": "Zr on Y's site", "site": ["Y", "2a", 0, 0, 0]}, "method": {"name": "r²SCAN supercell at one k-point, searched from several starting structures in PBEsol, corrected for its size, and set against HSE06's band edges", "program": "VASP 6.6.1, with our DFT code for the band edges and the permittivity, and pydefect 0.10.1 for the correction"}, "notes": ["Charges from +1 to −1 were calculated, in a supercell of 90 atoms whose images lie 10.7 Å apart. There, at one mean-value k-point, away from Γ, VASP relaxed eleven defect structures with PBEsol, and then, with r²SCAN, the best at each charge that the defect held. A relaxation stops, often at its first step in the second functional, once it is predicted to gain under 4 meV more in the first or 8 meV in the second, and that gain is counted. One that runs out of steps may have up to 50 meV left. The size correction (after Kumagai and Oba) uses a static permittivity of 13.2 to 19.0 by axis. Of two sites it is on the one that is lowest at a charge of +1, by 0.03 eV in PBEsol. Its other charges were started only there, and on another site its levels may differ.", "The remaining notes are on the crystal's structure and ground state.", "The gap in r²SCAN is typically 20 to 30% too narrow, by our tests."], "caution": "Some of these results are doubtful; see the notes after them.", "values": {"host_band_gap_eV": 4.88, "stable_charges": [1, 0], "further_charges_may_be_stable": true, "transition_levels": [{"charges": "+1/0", "above_valence_band_eV": null, "below_conduction_band_eV": null}], "formation_energy_with_fermi_level_at_valence_band_top_eV": {"+1": -4.06, "0": null}, "formation_energy_with_fermi_level_in_mid_gap_eV": -1.62, "growth_for_these_energies": {"favours_the_defect": "most", "chemical_potentials_from_elements_at_0_K_eV": {"Zr": -0.2, "Y": -1.28}, "in_equilibrium_with": ["the phases into which the crystal would decompose, in its place", "solid Sc₂O₃ from the Materials Project", "solid Y₃ScO₆ (structure by analogy)", "solid ZrO (structure by analogy)", "solid Y₄Zr₃O₁₂ from the Materials Project"]}, "unpaired_electrons": {"+1": 0, "0": 1}}, "structure": {"cell": {"a": 6.168, "c": 12.178}, "sites": [["Y", "2a", 0, 0, 0], ["Y", "4b", "1/3", "2/3", 0.0382], ["Sc", "6c", 0.3337, 0, 0.2726], ["O", "2a", 0, 0, 0.2979], ["O", "4b", "1/3", "2/3", 0.2532], ["O", "6c", 0.3081, 0, 0.105], ["O", "6c", 0.3588, 0, 0.4392]], "relaxed_in": "r²SCAN", "starting_structure": "a calculated one from the Materials Project"}, "ground_state": {"method": "r²SCAN", "program": "our DFT code", "energy_above_hull_meV_per_atom": 24, "magnetic_order": "none"}, "notes_on_the_results": {"notes": ["Aligned by the mean electrostatic potential, HSE06's valence-band top lies 0.72 eV below r²SCAN's, and its conduction-band bottom 0.50 eV above r²SCAN's, whose gap is 3.66 eV with the supercell's settings. Unless it is said below, a deep level stays put while those edges move, so its depth changes by that edge's shift.", "It isn't known whether the defect can turn negative.", "At a charge of +1, it has 7 O at 2.17 to 2.39 Å, where Y had 7 O at 2.29 to 2.46 Å. At a charge of 0 the defect has the localised electron. It is shared by two Sc, which close from 3.57 to 3.37 Å and hold 25% and 22% of its orbital.", "These energies put the crystal 24 meV per atom above its competing phases of other formulas, which is within the functional's error, so it is taken as level with them, which narrows the chemical potentials' range or fixes them.", "The following capture's numbers are only for information, and aren't settled, since the energy of one of its two charges isn't. At a charge of 0 the defect can capture a hole from the valence-band top, which frees 4.34 eV. The atoms then move, by 1.7 amu^½ Å in mass-weighted distance, and give 0.96 eV to phonons, so the emission peaks at 3.39 eV. Of that relaxation, 0.29 eV is the correction for the cell's size, mostly for the ions' polarisation beyond it. The motion and its forces are only those within the cell. By the forces that set off that motion, the phonons' mean energy is 61 meV, and so the Huang–Rhys factor is 16. That makes the band 0.57 eV wide at half its height in the cold, and 0.63 eV at 300 K. The two states' parabolas cross 3.0 eV up, which is the classical barrier to capture without light. Any error in HSE06's gap passes into these energies.", "Where Zr has a partly filled d or f shell, its levels are less sure, since r²SCAN misplaces such a shell. At a charge of −1 the extra electrons spread widely from each of the search's usual starting structures that settled in PBEsol, whose conduction band lies too low. So four distorted starting structures were relaxed again at a k-point where that band lies 0.42 eV higher. None gave a settled structure with those electrons localised in the gap. A DX centre isn't ruled out.", "At a charge of 0 the electron is loosely trapped. In our tests such ones came out up to 1.1 eV deeper than in HSE06, so that charge's energy and levels aren't settled.", "These numbers aren't settled, and are only for information. With the Fermi level at the valence-band top, the formation energy came out at 0.28 eV at a charge of 0. A localised carrier's energy is from an orbital of the distorted cell without it, and moves with its band edge from r²SCAN to HSE06. Counted from the valence-band top, the runs put the level (+1/0) at 4.34 eV.", "O₂ is taken as no richer than at 1000 K and 1 bar, and all else is at 0 K. With the Fermi level less than 4.06 eV above the valence-band top its energy is below zero, so it would form until it had pushed the Fermi level back.", "Only the nearest neighbours are listed, so longer bonds may be left out. HSE06 often makes so wide a gap too narrow, by a few tenths of an eV or, in the widest, by over 2 eV, so levels may lie further from one edge or both than is given, and one just inside the true gap may be missed. The edges' error also passes into the formation energies of charged states, and of those with a shallow or localised carrier.", "The remaining notes are on the crystal's structure and ground state.", "Another structure of this formula, one from the Materials Project in space group Pnma, lies 9 meV per atom below the crystal."], "on_the_method": {"known_error": "Twenty donors' levels were 0.15 eV from measured ones on average, but the seven deeper than 0.1 eV were 0.4 off and the worst 1.4; formation energies were 0.5 eV off for Schottky and Frenkel pairs, nearly all in halides, and a like calculation of neutral oxygen vacancies was 0.8 eV off."}}, "run_times": {"this_property": ["Our DFT code, r²SCAN single point (30 atoms, 32 k-points): 16 s on 4 vCPUs (AMD EPYC).", "Our DFT code, HSE06 single point with band energies (30 atoms, 18 k-points, bands at 1 k-point): 80 s on 16 vCPUs (AMD EPYC).", "Our DFT code, r²SCAN single point with band energies (30 atoms, 75 k-points, bands at 4 k-points): 20 s on 4 vCPUs (AMD EPYC).", "Our DFT code, r²SCAN DFPT Γ-point phonons, permittivity and Born charges with their ground state (30 atoms, 32 k-points, further k-points of its own for the field's response): 98 s on 16 vCPUs (AMD EPYC).", "pydefect, finite-size charge corrections, 17 runs: 2 to 3 s each on 4 vCPUs (AMD EPYC), summing to 43 s.", "Its runs, timed or not, include those on the perfect crystal, and any on an element, but not those behind its hull of competing phases."]}}